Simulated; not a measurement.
{"material": "WTe₂ on PtTeSe", "family": "stacked monolayers of transition-metal dichalcogenides", "design": {"first": "PtTeSe", "second": "WTe2"}, "what": "The band offsets of one monolayer on another. The barrier for an electron is the second sheet's conduction edge less the first's, and for a hole the first's valence edge less the second's. Where a sheet's two faces are of different elements, the one named last faces the other sheet. A polar sheet's free structure may be given either way up. No sheet's stability was tested. Structures are Cartesian, in Å.", "method": "Each free sheet is relaxed in r²SCAN+rVV10 within its structure type, after a rough relaxation in PBEsol. Its band edges against the vacuum are HSE06's, with r²SCAN's shift by spin–orbit coupling. A slightly strained common cell, relaxed in r²SCAN+rVV10, adds the dipole that joining makes. It stands for a twisted or incommensurate stack, on which the spacing and binding depend. The sheets' mixing of states and screening of each other are left out, as are excitons, and an alloy is one ordered cell. All is in VASP, without spin polarisation.", "check_against_measurements": {"summary": "Five measured barriers for electrons, all between dichalcogenides of Mo, W or Pt, were missed by 0.07 eV on average, and the difference between two that share a sheet by 0.13 eV, against 0.29 for predicting no change. Three are differences of excitons' energies that neglect their binding, so are probably too small (Baranowski 2017, Catanzaro 2023, Zhao 2024), one is converted from a valence offset (Li 2021, with Goryca 2019's gaps), and the only one from tunnelling spectra was missed by 0.26 eV (Zhang 2025). No polar sheet, no sheet of Zr, Hf or Pd, and no gap or binding energy was checked.", "properties": {"barrier for electrons": {"bar": "missed, with only five measured junctions and four independent changes, where it asks for six of each (their error in a change was 0.13 eV, against 0.29 for predicting none)", "least_change_taken_as_resolved": "0.3 eV"}}, "failed": {"barrier for holes": "an error in a change of 1.12 eV, against a bar of 0.35 and 1.07 for predicting no change, mostly through three doubtful measurements among nine"}}, "warnings": ["This is the prismatic form of WTe₂. The monolayer that is grown has the distorted 1T′ structure instead, with a far smaller gap (Tang et al., arXiv:1703.03151)."], "first": {"name": "PtTeSe", "formula": "PtTeSe", "structure_type": "octahedra, like CdI₂", "edges_against_the_facing_vacuum_eV": {"r2SCAN": {"valence": -5.848, "conduction": -4.722}, "HSE06": {"valence": -5.997, "conduction": -4.565}, "HSE06_with_spin_orbit_shift": {"valence": -5.727, "conduction": -4.596}}, "edges_in_this_cell's_zone": ["Γ", "0.82 Å⁻¹ from Γ"], "gap_eV": 1.131, "least_direct_gap_eV": 1.656, "vacuum_rise_from_far_to_facing_side_eV": 0.883, "before_relaxing": {"symbols": ["Se", "Pt", "Te"], "cell": [[3.6608, 0.0, 0.0], [-1.8304, 3.170346, 0.0], [0.0, 0.0, 17.188142]], "positions": [[-0.0, 2.113564, 7.0], [0.0, 0.0, 8.444454], [1.8304, 1.056782, 10.188142]]}, "relaxed": {"symbols": ["Se", "Pt", "Te"], "cell": [[3.832608, 0.0, 0.0], [-1.916304, 3.319136, 0.0], [0.0, 0.0, 16.727501]], "positions": [[-0.0, 2.212757, 7.0], [-0.0, 0.0, 8.309944], [1.916304, 1.106379, 9.727501]]}}, "second": {"name": "WTe2", "formula": "WTe2", "structure_type": "trigonal prisms, like MoS₂", "edges_against_the_facing_vacuum_eV": {"r2SCAN": {"valence": -4.834, "conduction": -3.668}, "HSE06": {"valence": -4.999, "conduction": -3.532}, "HSE06_with_spin_orbit_shift": {"valence": -4.718, "conduction": -3.578}}, "edges_in_this_cell's_zone": ["K", "K"], "gap_eV": 1.139, "least_direct_gap_eV": 1.139, "vacuum_rise_from_far_to_facing_side_eV": -0.0, "before_relaxing": {"symbols": ["Te", "W", "Te"], "cell": [[3.6025, 0.0, 0.0], [-1.80125, 3.119857, 0.0], [0.0, 0.0, 17.598054]], "positions": [[-0.0, 2.079904, 7.0], [0.0, 0.0, 8.799027], [-0.0, 2.079904, 10.598054]]}, "relaxed": {"symbols": ["Te", "W", "Te"], "cell": [[3.541878, 0.0, 0.0], [-1.770939, 3.067357, 0.0], [0.0, 0.0, 17.598324]], "positions": [[-0.0, 2.044904, 7.0], [-0.0, 0.0, 8.799162], [-0.0, 2.044904, 10.598324]]}}, "alignment": "type II, with electrons in PtTeSe and holes in WTe₂, 0.47 eV apart", "barriers_from_first_into_second_eV": {"electron": 0.673, "hole": -0.666}, "stack": {"principal_strains": [[0.0127, 0.0127], [-0.0122, -0.0122]], "spacing_A": 3.581, "rigid_binding_meV_per_A2": 16.89, "rise_of_second_sheet_by_the_dipole_eV": -0.344, "before_relaxing": {"symbols": ["Se", "Pt", "Te", "Se", "Pt", "Te", "Se", "Pt", "Te", "Se", "Pt", "Te", "Se", "Pt", "Te", "Se", "Pt", "Te", "Se", "Pt", "Te", "Se", "Pt", "Te", "Se", "Pt", "Te", "Se", "Pt", "Te", "Se", "Pt", "Te", "Se", "Pt", "Te", "Se", "Pt", "Te", "Te", "W", "Te", "Te", "W", "Te", "Te", "W", "Te", "Te", "W", "Te", "Te", "W", "Te", "Te", "W", "Te", "Te", "W", "Te", "Te", "W", "Te", "Te", "W", "Te", "Te", "W", "Te", "Te", "W", "Te", "Te", "W", "Te", "Te", "W", "Te", "Te", "W", "Te", "Te", "W", "Te", "Te", "W", "Te"], "cell": [[13.994177, 0.0, 0.0], [6.997087, 12.119312, 0.0], [0.0, 0.0, 23.754825]], "positions": [[12.379463, 9.633299, 9.727501], [10.76475, 11.187057, 8.417557], [10.226513, 9.011796, 7.0], [16.147126, 8.701045, 9.727501], [14.532413, 10.254802, 8.417557], [13.994176, 8.079541, 7.0], [5.920612, 7.76879, 9.727501], [18.300076, 9.322548, 8.417557], [17.761839, 7.147286, 7.0], [9.688275, 6.836535, 9.727501], [8.073563, 8.390293, 8.417557], [7.535325, 6.215031, 7.0], [13.455938, 5.90428, 9.727501], [11.841226, 7.458038, 8.417557], [11.302989, 5.282777, 7.0], [3.229425, 4.972026, 9.727501], [15.608889, 6.525783, 8.417557], [15.070652, 4.350522, 7.0], [6.997088, 4.039771, 9.727501], [5.382375, 5.593529, 8.417557], [4.844138, 3.418267, 7.0], [10.764751, 3.107516, 9.727501], [9.150038, 4.661274, 8.417557], [8.611801, 2.486012, 7.0], [14.532414, 2.175261, 9.727501], [12.917701, 3.729019, 8.417557], [12.379464, 1.553758, 7.0], [4.3059, 1.243007, 9.727501], [2.691188, 2.796764, 8.417557], [2.15295, 0.621503, 7.0], [8.073563, 0.310752, 9.727501], [6.458851, 1.86451, 8.417557], [12.9177, 11.80856, 7.0], [18.838313, 11.497809, 9.727501], [10.226514, 0.932255, 8.417557], [16.685364, 10.876305, 7.0], [8.6118, 10.565554, 9.727501], [0.0, 0.0, 8.417557], [6.45885, 9.94405, 7.0], [7.307087, 8.249542, 16.754825], [5.557815, 9.259484, 14.955663], [7.307087, 8.249542, 13.156501], [10.805631, 8.249542, 16.754825], [9.056359, 9.259484, 14.955663], [10.805631, 8.249542, 13.156501], [14.304175, 8.249542, 16.754825], [12.554904, 9.259484, 14.955663], [14.304175, 8.249542, 13.156501], [17.802719, 8.249542, 16.754825], [16.053448, 9.259484, 14.955663], [17.802719, 8.249542, 13.156501], [5.557815, 5.219714, 16.754825], [3.808543, 6.229656, 14.955663], [5.557815, 5.219714, 13.156501], [9.056359, 5.219714, 16.754825], [7.307088, 6.229656, 14.955663], [9.056359, 5.219714, 13.156501], [12.554903, 5.219714, 16.754825], [10.805632, 6.229656, 14.955663], [12.554903, 5.219714, 13.156501], [16.053448, 5.219714, 16.754825], [14.304176, 6.229656, 14.955663], [16.053448, 5.219714, 13.156501], [3.808543, 2.189886, 16.754825], [2.059272, 3.199828, 14.955663], [3.808543, 2.189886, 13.156501], [7.307088, 2.189886, 16.754825], [5.557816, 3.199828, 14.955663], [7.307088, 2.189886, 13.156501], [10.805632, 2.189886, 16.754825], [9.05636, 3.199828, 14.955663], [10.805632, 2.189886, 13.156501], [14.304176, 2.189886, 16.754825], [12.554904, 3.199828, 14.955663], [14.304176, 2.189886, 13.156501], [9.056359, 11.279369, 16.754825], [0.31, 0.17, 14.955663], [9.056359, 11.279369, 13.156501], [12.554903, 11.279369, 16.754825], [3.808544, 0.17, 14.955663], [12.554903, 11.279369, 13.156501], [16.053447, 11.279369, 16.754825], [7.307088, 0.17, 14.955663], [16.053447, 11.279369, 13.156501], [19.551991, 11.279369, 16.754825], [10.805633, 0.17, 14.955663], [19.551991, 11.279369, 13.156501]]}, "relaxed": {"symbols": ["Se", "Pt", "Te", "Se", "Pt", "Te", "Se", "Pt", "Te", "Se", "Pt", "Te", "Se", "Pt", "Te", "Se", "Pt", "Te", "Se", "Pt", "Te", "Se", "Pt", "Te", "Se", "Pt", "Te", "Se", "Pt", "Te", "Se", "Pt", "Te", "Se", "Pt", "Te", "Se", "Pt", "Te", "Te", "W", "Te", "Te", "W", "Te", "Te", "W", "Te", "Te", "W", "Te", "Te", "W", "Te", "Te", "W", "Te", "Te", "W", "Te", "Te", "W", "Te", "Te", "W", "Te", "Te", "W", "Te", "Te", "W", "Te", "Te", "W", "Te", "Te", "W", "Te", "Te", "W", "Te", "Te", "W", "Te", "Te", "W", "Te"], "cell": [[13.994177, 0.0, 0.0], [6.997087, 12.119312, 0.0], [0.0, 0.0, 23.903918]], "positions": [[12.379926, 9.62921, 9.688891], [10.76646, 11.184813, 8.396974], [10.225607, 9.008791, 7.005068], [16.14716, 8.703176, 9.688665], [14.532259, 10.253626, 8.400374], [13.994926, 8.079663, 7.007205], [5.916545, 7.7649, 9.686748], [18.297361, 9.320852, 8.39658], [17.764213, 7.146506, 7.003523], [9.68728, 6.835462, 9.687279], [8.072608, 8.38841, 8.395497], [7.534266, 6.213908, 7.0], [13.463266, 5.910074, 9.682617], [11.842154, 7.460218, 8.398559], [11.301028, 5.284487, 7.004432], [3.239738, 4.972011, 9.683012], [15.609127, 6.527229, 8.397725], [15.07306, 4.352146, 7.00622], [6.998064, 4.041417, 9.689934], [5.383786, 5.592194, 8.395296], [4.847261, 3.419409, 7.002362], [10.762025, 3.118647, 9.67911], [9.148727, 4.662922, 8.394923], [8.609375, 2.489216, 7.002901], [14.536705, 2.174873, 9.668625], [12.917701, 3.7322, 8.394492], [12.376579, 1.555489, 7.006326], [4.310711, 1.235253, 9.681593], [2.694195, 2.796521, 8.394387], [2.155, 0.620446, 7.006269], [8.0679, 0.314442, 9.686587], [6.460238, 1.864642, 8.396645], [12.917713, 11.808655, 7.0065], [18.828289, 11.500178, 9.675709], [10.223955, 0.933198, 8.395954], [16.683989, 10.876552, 7.006704], [8.60643, 10.555252, 9.677007], [-0.001497, -0.001819, 8.391356], [6.457896, 9.939543, 7.00422], [7.308571, 8.247921, 16.896316], [5.560056, 9.255686, 15.081886], [7.314158, 8.252911, 13.259644], [10.806899, 8.249691, 16.895974], [9.059536, 9.260696, 15.081157], [10.807005, 8.252844, 13.257125], [14.303626, 8.250461, 16.895768], [12.555479, 9.261634, 15.077437], [14.300947, 8.248823, 13.255371], [17.802235, 8.248591, 16.896034], [16.053189, 9.256756, 15.07796], [17.80501, 8.248892, 13.257585], [5.558186, 5.22054, 16.894602], [3.807173, 6.23018, 15.077812], [5.555108, 5.222218, 13.255115], [9.055317, 5.219549, 16.895125], [7.307627, 6.229449, 15.075557], [9.055772, 5.21559, 13.256337], [12.552919, 5.221723, 16.899114], [10.802757, 6.23089, 15.078751], [12.547214, 5.213907, 13.26628], [16.052965, 5.222679, 16.898395], [14.299455, 6.231478, 15.081332], [16.043242, 5.221303, 13.264791], [3.810621, 2.191621, 16.899139], [2.058418, 3.203774, 15.087857], [3.803326, 2.198469, 13.267303], [7.306791, 2.189334, 16.895451], [5.559115, 3.202116, 15.078011], [7.306948, 2.187868, 13.256553], [10.802814, 2.188508, 16.900301], [9.055123, 3.198063, 15.079212], [10.806722, 2.17917, 13.270615], [14.303972, 2.190922, 16.903918], [12.550241, 3.199355, 15.089704], [14.299824, 2.190075, 13.28314], [9.059706, 11.27846, 16.900936], [0.312713, 0.169098, 15.092356], [9.061898, 11.289062, 13.272728], [12.556918, 11.279096, 16.896447], [3.813118, 0.173976, 15.084046], [12.556253, 11.284609, 13.257581], [16.052123, 11.277176, 16.897006], [7.309407, 0.16893, 15.077813], [16.058316, 11.274, 13.259354], [19.55175, 11.27648, 16.901508], [10.805857, 0.164583, 15.085706], [19.561698, 11.277012, 13.27459]]}}, "run_times": ["r²SCAN+rVV10 relaxation of a free sheet in VASP, on 8×8 k-points (3 atoms): 278 s on 16 vCPUs (AMD EPYC).", "r²SCAN and HSE06 bands of a free sheet in VASP, on 12×12 k-points (3 atoms): 87 s on 16 vCPUs (Intel Xeon).", "r²SCAN bands of a free sheet with spin–orbit coupling in VASP, on 24×24 k-points (3 atoms): 518 s on 16 vCPUs (AMD EPYC).", "r²SCAN+rVV10 relaxation of a free sheet in VASP, on 9×9 k-points (3 atoms): 290 s on 16 vCPUs (Intel Xeon).", "r²SCAN and HSE06 bands of a free sheet in VASP, on 18×18 k-points (3 atoms): 364 s on 16 vCPUs (AMD EPYC).", "r²SCAN bands of a free sheet with spin–orbit coupling in VASP, on 36×36 k-points (3 atoms): 452 s on 16 vCPUs (AMD EPYC).", "r²SCAN+rVV10 search for the stack's spacing in VASP, on 2×2 k-points (87 atoms): 2,433 s on 60 vCPUs (AMD EPYC).", "r²SCAN+rVV10 relaxation of the stack in VASP, on 2×2 k-points (87 atoms): 2,773 s on 60 vCPUs (AMD EPYC).", "r²SCAN+rVV10 energy and dipole of the stack in VASP, on 2×2 k-points (87 atoms): 1,239 s on 60 vCPUs (Intel Xeon).", "r²SCAN+rVV10 energy and dipole of the stack's lower sheet in VASP, on 2×2 k-points (39 atoms): 481 s on 60 vCPUs (AMD EPYC).", "r²SCAN+rVV10 energy and dipole of the stack's upper sheet in VASP, on 2×2 k-points (48 atoms): 1,474 s on 60 vCPUs (AMD EPYC)."]}